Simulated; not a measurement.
{"formula": "Ag5Al4", "space_group": "C2/m", "property": "optical response and colour of a metal", "method": {"name": "r²SCAN", "program": "dft", "known_error": "In our tests on 21 metals, its reflectance near 633 nm missed the measured one by 4 percentage points in the median, but by 19 to 28 in copper, TiN and AuAl₂, and in an earlier test by 38 in VN."}, "notes": ["The spectrum is that of independent particles, without local fields or spin–orbit coupling. The free electrons' damping isn't calculated, but taken as 0.1 eV. The transitions between bands are smeared by 0.1 eV, and their lifetimes, which would smooth peaks and dips, are left out.", "A reflectance is a flat surface's at normal incidence, and the colour is that of its mirror reflection in daylight. They and ε are means over polarisations. The film is free-standing and has that mean ε, and the sunlight is AM1.5G. The sphere is far smaller than the wavelength, and a value for a range is a mean over photon energy.", "r²SCAN puts the filled d bands of Ag too high, so any transitions from them begin too low, in a true metal by some tenths of an eV.", "The lowest plasmon is taken as the first energy at which ε₁ rises through zero with an ε₂ under 2, or under 5 if that zero is sharp. The strongest peak of energy loss can lie far higher. Over 8 eV ε₁ often grazes zero, so the plasmon can be many eV wide, and another zero could have counted. Its energy hasn't been tested against measurement."], "caution": "The crystal's structure or ground state is in some doubt; see the notes after the results.", "structure": {"cell": {"a": 12.03, "b": 4.013, "c": 6.527, "beta": 110.33}, "sites": [["Ag", "2a", 0, 0, 0], ["Ag", "4i", 0.1234, 0, 0.6757], ["Ag", "4i", 0.4388, 0, 0.6671], ["Al", "4i", 0.2198, 0, 0.3285], ["Al", "4i", 0.3364, 0, 0.0085]], "relaxed_in": "r²SCAN", "starting_structure": "a calculated one from the Alexandria database"}, "values": {"unscreened_plasma_energy_of_free_electrons_eV": 6.75, "least_unscreened_plasma_energy_over_polarisations_eV": 5.78, "polarisation_of_plasmon_and_onset": "in the direction in which the crystal conducts best", "lowest_plasmon_eV": 10.62, "interband_onset_eV": null, "reflectance_percent": {"450 nm": 69, "550 nm": 69, "633 nm": 71, "650 nm": 72}, "permittivity_at_633_nm": {"ε1": -15, "ε2": 21}, "interband_ε2": {"0.5 eV": 73, "0.75 eV": 55, "1 eV": 38, "1.25 eV": 33, "1.5 eV": 30, "2 eV": 20, "3 eV": 12, "5 eV": 2.9}, "plasmonic_quality_−ε1/ε2_at_633_nm": 0.73, "colour_CIELAB": {"L*": 87, "a*": 0, "b*": 1, "C*": 1}, "sunlight_absorbed_by_an_opaque_piece_percent": 26, "daylight_through_a_10_nm_film_percent": 19, "width_of_hyperbolic_range_eV": 0.0, "absorption_of_a_small_sphere_in_water_um2_per_um3": {"400 to 700 nm": 12, "700 to 1350 nm": 3.2}, "mean_interband_ε2_from_800_to_2500_nm": 43}, "ground_state": {"method": "r²SCAN", "program": "dft", "energy_above_hull_meV_per_atom": 31, "magnetic_order": "none"}, "notes_on_the_results": {"notes": ["The free electrons' plasma energy is 6.75 eV (7.2 at 34° from c, 7.1 along b and 5.8 at 54° from a). The plasmon is given for light polarised in the direction in which the crystal conducts best. With the transitions between bands, the lowest plasmon lies at 10.62 eV, where that polarisation's ε₁ rises through zero and ε₂, with the free electrons' part, is 1.6.", "For light polarised in the direction in which the crystal conducts best, the ε₂ of the transitions between bands is already over 1 at 0.3 eV, the lowest energy that is looked at, so no onset is given. A clear window, in which it stays under 1 just above the plasmon, is looked for only where the plasmon lies under 5 eV.", "At 633 nm, by axis, ε is −24 + 17i at 21° from c, −15 + 21i along b and −6.1 + 24i at 41° from a. Depending on the polarisation, the reflectance runs from 62 to 80%, a contrast of 18 points.", "The absorption of a small sphere of it in water has no strong, clear peak between 0.5 and 5 eV, but rises to 175 μm² per μm³ by 5 eV. The sphere's plasmon needs ε₁ near −3.5 and a small ε₂.", "The remaining notes are on the crystal's structure and ground state.", "Another structure of this formula, one from Alexandria in space group P-1, lies 9 meV per atom below the crystal."]}, "run_times": {"this_property": ["r²SCAN single point with independent-particle optics (9 atoms, 432 k-points, 101 bands, k·p interpolation between the k-points): 2.0 min on 4 vCPUs (Intel Xeon)."]}}